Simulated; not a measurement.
{"formula": "C10H8AgClN2", "space_group": "C2/c", "property": "band gap", "method": {"name": "HSE06, without phonons or spin–orbit coupling, but for the values that name the coupling", "program": "dft", "known_error": "In our tests on 80 compounds of Cu or Ag, HSE06 missed the measured gap by 0.35 eV on average, and was usually too narrow."}, "notes": ["HSE06's band edges were sought on its k-mesh, at points where the ground state's bands lie at or near their edges, and where its own levels pointed to a narrower gap. So a place that symmetry doesn't fix is usually taken from those bands, and is only rough.", "Coordinates of k are in the reciprocal axes of the conventional cell."], "structure": {"cell": {"a": 12.827, "b": 13.328, "c": 5.833, "beta": 116.54}, "sites": [["Ag", "4e", 0, 0.0822, 0.25], ["C", "8f", 0.064, 0.3648, 0.3128], ["C", "8f", 0.1256, 0.3988, 0.1821], ["C", "8f", 0.1285, 0.3368, 0.5687], ["C", "8f", 0.2458, 0.4059, 0.3103], ["C", "8f", 0.2487, 0.3467, 0.6828], ["N", "8f", 0.1929, 0.1186, 0.4422], ["H", "8f", 0.0803, 0.4229, -0.0158], ["H", "8f", 0.086, 0.3039, 0.6749], ["H", "8f", 0.198, 0.1729, 0.1178], ["H", "8f", 0.2034, 0.068, 0.7849], ["Cl", "4e", 0, 0.8798, 0.25]], "relaxed_in": "r²SCAN+rVV10", "starting_structure": "a measured one from the Crystallography Open Database"}, "values": {"band_gap_eV": 2.68, "gap_type": "indirect, but nearly direct", "valence_top_at": "near k = (0.11, 0.06, 0.47)", "conduction_bottom_at": "near k = (0.4, 0.02, 0.38)", "least_direct_gap_eV": 2.7, "least_direct_gap_at": "near k = (0.26, 0.02, −0.55)", "band_gap_with_spin_orbit_eV": 2.67}, "ground_state": {"method": "r²SCAN+rVV10", "program": "dft", "energy_above_hull_meV_per_atom": 236, "band_gap_eV": 1.62, "magnetic_order": "none"}, "notes_on_the_results": {"notes": ["At their nearest, the two edges' k-points lie 0.15 Å⁻¹ apart.", "The gap with spin–orbit coupling is HSE06's, less the 0.01 eV that the coupling takes from the gap in r²SCAN on this structure."]}, "run_times": {"this_property": ["HSE06 single point with band energies (44 atoms, 24 k-points, bands at 3 k-points): 61 s on 16 vCPUs (AMD EPYC).", "r²SCAN single point (44 atoms, 24 k-points): 13 s on 4 vCPUs (AMD EPYC).", "r²SCAN single point (44 atoms, 90 k-points): 16 s on 16 vCPUs (AMD EPYC).", "r²SCAN single point with band energies, 3 runs (44 atoms, 24 k-points): from 12 s (bands at 44 k-points) to 38 s (bands at 66 k-points) on 16 vCPUs, summing to 66 s.", "r²SCAN+SOC single point with band energies (44 atoms, 24 k-points, with a search for the band edges over many further k-points): 25 s on 16 vCPUs (AMD EPYC).", "Together these used 46 vCPU-minutes.", "Of these, the runs added for a study of the band edges with spin–orbit coupling (methods run: r²SCAN, r²SCAN+SOC) used 29 vCPU-minutes.", "A calculation may also rest on runs that weren't added for it."]}}